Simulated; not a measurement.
{"material": "amorphous SiO₂/largely crystalline HfO₂ with an oxide layer of 50% Gd and 50% Ta", "family": "dipole layers between amorphous silica and largely crystalline hafnia", "design": {"dopant": "Gd", "codopant": "Ta", "share": 50}, "added_cations_1e14_per_cm2": {"Gd": 3.63, "Ta": 3.63}, "method": "Learned potentials made this structure. NEP89 quenched the two films, and PET-MAD relaxed them, and then, with every mass set to 25 u, melted the middle of the stack at 5000 K, held it at 3200 K for 4.5 ps, cooled it to 1400 K in 9 ps and then to 100 K, and relaxed it. r²SCAN in VASP at 420 eV (PAW, Γ point, dipole correction) then relaxed it for up to 12 steps, towards 0.12 eV/Å. Atoms tagged 0 stayed where the potentials put them, and those tagged 2 moved as one body. A threshold shift is the vacuum step of a blank, which is the same stack with a layer of HfO₂, less this stack's. The learned potential is poor for open 4f shells, so it melted Y in place of Gd, and only the DFT relaxation tells the two apart. There Gd is trivalent, with its 4f electrons held in the core, so their levels are left out of the gap. Our DFT code has no PAW file of Eu, Gd or Yb with 4f in the core, so VASP calculated these cells. The undoped ones are our DFT code's.", "check_against_measurements": "This method missed its check: for six elements, differences between mean shifts were 0.32 V off, where 0.25 was allowed and predicting no change gives 0.44. That supports a large change's direction, and not its size. The other quantities are unchecked. Measured with Gd alone, in other stacks: about −0.35 V from a cap of unknown dose, though +0.11 V without the gate's silicon overlayer (Caraveo-Frescas et al., Applied Physics Letters, 2012).", "limits": "There is no silicon channel, gate metal or fixed charge, and the layer was put at the interface by hand. The potentials have no explicit long-range electrostatics. PET-MAD's energies favour large dipoles more than r²SCAN's do, so it probably exaggerates differences between layers. The slab's free faces can set its gap. The melt's height is fixed by an assumed volume for each oxide, which the added thickness mostly repeats.", "note": "This is one small glass. Its step scatters from glass to glass by 0.6 to 1.2 V, depending on the layer, so only the mean of many is a prediction. A state's shares are of its weight inside VASP's PAW spheres, and another division would give other shares.", "zero_of_the_shifts": "The blank only adds HfO₂ to HfO₂, which should shift nothing, yet its vacuum step lies 0.26 ± 0.05 V from that of the stack with no layer, for an unknown cause. So the zero of these shifts is unsure by about that much, and those from the blank were mostly more negative than the measured ones. This layer's mean shift is negative from the blank and positive from the stack with no layer, so the calculation doesn't show which way it moves a threshold.", "threshold_shift_of_all_cells_V": {"mean": -0.164, "standard_error": 0.07, "cells": 128, "mean_from_the_stack_with_no_layer": 0.1}, "r2SCAN": {"vacuum_step_hafnia_less_silica_eV": -0.556, "slab_gap_eV": 4.091, "highest_filled_state_shares": {"Si": 0.0, "O": 0.95, "Hf": 0.05, "Ta": 0.0, "Gd": 0.0}, "lowest_empty_state_shares": {"Si": 0.0, "O": 0.13, "Hf": 0.12, "Ta": 0.75, "Gd": 0.0}, "threshold_shift_V": -1.31, "largest_force_left_eV_per_angstrom": 0.077, "dopants": {"Gd": {"effective_coordination_number": 5.02, "oxygen_bond_angstrom": 2.283, "share_of_its_oxygens_on_Si": 0.45, "share_of_its_oxygens_on_Hf": 0.4}, "Ta": {"effective_coordination_number": 5.43, "oxygen_bond_angstrom": 1.983, "share_of_its_oxygens_on_Si": 0.24, "share_of_its_oxygens_on_Hf": 0.57}}, "Si_O_Si_bridges": 43, "oxygens_on_one_Si": 10, "O_O_bonds": 0}, "structure_from_the_learned_potentials": {"cell_angstrom": [10.5, 10.5, 30.0], "elements": "Si O O O O Si O Si O O O O O O O O Si O O O O Si Si O Si Si Si Si O O O O O O O O O Si O O O Si Si O O O Si O Si Si Si Si O O Si O O O O O O O Si Si O O Si Si O Si O O O O O O O Hf O O O O O O Hf Hf Hf Hf Hf Hf Hf O O Hf Hf Hf Hf Hf Hf Hf Hf Hf Hf O O O O O Hf O O O Hf O O Hf O O O O O O O O O O O O O Hf O O Hf O O O O O Hf O O O O O Ta O O O O Gd Ta O Gd O O Gd O O Ta O O O Gd O O O O Ta", "tags": "000001100110010111111111100010001000000110111110011101001001010011111110221112121112121112222121111112212212211121221112221222122211222211122112111111111111111111111111", "positions_angstrom": [[9.438, 1.567, 7.598], [3.667, 6.087, 7.757], [10.252, 8.343, 5.977], [7.912, 2.169, 7.75], [0.241, 3.894, 8.879], [0.288, 6.684, 11.971], [3.825, 0.922, 14.468], [0.986, 3.529, 7.505], [6.335, 0.138, 7.512], [6.941, 5.472, 11.486], [4.814, 9.047, 13.822], [3.45, 8.221, 9.28], [4.907, 9.695, 5.62], [0.959, 1.82, 11.342], [9.073, 8.654, 8.476], [10.022, 6.103, 15.504], [8.288, 4.88, 12.175], [5.451, 10.288, 11.403], [0.775, 5.481, 10.981], [3.292, 7.37, 15.083], [1.245, 6.898, 13.232], [6.528, 6.917, 10.912], [9.332, 1.87, 15.757], [9.256, 6.244, 12.534], [10.137, 4.916, 9.952], [6.342, 1.71, 7.867], [2.511, 9.424, 8.69], [1.383, 8.343, 6.18], [1.159, 0.103, 13.384], [2.467, 2.821, 7.628], [5.47, 8.047, 7.56], [5.261, 2.635, 7.051], [5.058, 3.2, 14.136], [9.355, 0.16, 6.817], [1.267, 4.969, 6.831], [10.402, 2.577, 6.742], [9.43, 6.233, 9.217], [3.481, 10.419, 6.032], [10.253, 1.352, 8.991], [1.859, 10.362, 9.779], [5.411, 6.625, 9.778], [2.72, 5.62, 6.51], [3.885, 2.287, 13.542], [6.892, 1.901, 12.09], [5.871, 1.754, 9.546], [2.324, 2.422, 16.673], [1.683, 3.152, 15.359], [7.583, 8.795, 6.232], [6.082, 9.27, 6.697], [5.598, 1.418, 11.149], [5.897, 9.354, 12.672], [9.228, 7.727, 9.774], [2.229, 6.995, 5.747], [10.088, 10.376, 11.157], [9.071, 9.065, 6.888], [2.196, 9.582, 5.462], [0.132, 2.614, 15.155], [1.453, 8.596, 7.786], [3.56, 4.339, 5.844], [7.748, 7.811, 10.379], [3.37, 10.364, 7.672], [10.399, 7.889, 10.916], [4.518, 7.212, 8.569], [3.714, 2.834, 6.531], [9.336, 1.419, 13.04], [9.083, 4.137, 10.96], [0.172, 0.808, 12.409], [7.773, 1.16, 13.241], [2.42, 2.927, 13.901], [0.568, 0.733, 10.183], [4.269, 2.021, 11.935], [3.457, 1.497, 5.601], [0.24, 9.875, 22.512], [3.745, 2.101, 22.72], [9.174, 8.441, 17.286], [3.566, 1.001, 18.647], [5.467, 0.794, 20.432], [7.243, 0.628, 24.101], [5.464, 3.485, 20.845], [7.239, 9.874, 22.514], [8.922, 6.01, 20.725], [3.647, 3.442, 18.982], [1.967, 3.431, 20.843], [5.491, 7.035, 24.532], [7.209, 4.909, 20.429], [3.743, 0.627, 24.099], [8.988, 2.324, 19.045], [7.226, 10.198, 20.372], [2.025, 7.443, 19.173], [1.992, 8.466, 22.996], [8.992, 3.219, 23.016], [8.99, 4.593, 24.485], [1.993, 1.778, 24.536], [8.865, 7.466, 19.144], [5.492, 8.465, 22.996], [0.288, 10.246, 20.386], [3.914, 0.892, 16.57], [5.522, 2.324, 19.047], [5.394, 7.448, 19.216], [3.721, 4.881, 20.436], [3.728, 10.132, 20.374], [7.241, 5.885, 24.111], [3.741, 5.886, 24.11], [5.488, 8.784, 20.876], [8.991, 7.034, 24.531], [5.49, 9.84, 24.463], [7.08, 8.867, 18.858], [1.99, 4.593, 24.485], [5.493, 3.217, 23.017], [0.327, 1.199, 18.785], [5.463, 6.006, 20.692], [1.958, 8.779, 20.873], [0.241, 5.884, 24.109], [5.165, 9.861, 16.436], [3.74, 4.625, 22.531], [0.242, 0.628, 24.099], [7.314, 0.981, 18.658], [5.307, 7.347, 17.206], [0.685, 9.127, 18.746], [0.241, 4.626, 22.53], [5.491, 4.593, 24.485], [7.242, 4.627, 22.53], [1.962, 5.994, 20.7], [0.242, 2.104, 22.721], [8.994, 9.838, 24.464], [1.99, 7.034, 24.53], [2.021, 0.901, 20.575], [3.742, 7.349, 22.714], [0.241, 7.348, 22.713], [8.992, 8.464, 22.996], [6.122, 5.935, 15.091], [9.021, 3.484, 20.778], [1.994, 3.217, 23.016], [8.993, 1.777, 24.538], [7.241, 7.348, 22.713], [7.244, 2.103, 22.722], [3.682, 6.24, 18.919], [9.002, 0.798, 20.515], [0.187, 4.974, 20.429], [5.495, 1.778, 24.538], [1.993, 9.84, 24.464], [0.143, 6.49, 19.018], [9.042, 8.774, 20.715], [3.737, 9.874, 22.511], [1.303, 6.585, 15.33], [8.74, 2.717, 16.979], [7.977, 4.402, 13.674], [1.494, 7.46, 17.061], [2.117, 10.176, 16.378], [6.517, 3.662, 15.442], [0.418, 9.311, 16.76], [0.421, 3.622, 18.881], [7.359, 9.853, 16.855], [0.54, 8.531, 15.059], [7.224, 6.327, 18.884], [2.624, 9.442, 14.27], [3.711, 8.752, 18.976], [7.816, 1.728, 14.843], [5.236, 7.617, 15.439], [9.589, 0.301, 16.196], [5.384, 2.297, 16.959], [7.18, 3.542, 18.933], [8.226, 6.644, 14.578], [7.249, 10.119, 13.255], [6.115, 7.808, 12.2], [7.077, 8.339, 15.246], [1.81, 4.774, 15.552], [1.952, 2.353, 19.174]]}, "structure_after_r2SCAN": {"cell_angstrom": [10.5, 10.5, 30.0], "elements": "Si O O O O Si O Si O O O O O O O O Si O O O O Si Si O Si Si Si Si O O O O O O O O O Si O O O Si Si O O O Si O Si Si Si Si O O Si O O O O O O O Si Si O O Si Si O Si O O O O O O O Hf O O O O O O Hf Hf Hf Hf Hf Hf Hf O O Hf Hf Hf Hf Hf Hf Hf Hf Hf Hf O O O O O Hf O O O Hf O O Hf O O O O O O O O O O O O O Hf O O Hf O O O O O Hf O O O O O Ta O O O O Gd Ta O Gd O O Gd O O Ta O O O Gd O O O O Ta", "tags": "000001100110010111111111100010001000000110111110011101001001010011111110221112121112121112222121111112212212211121221112221222122211222211122112111111111111111111111111", "positions_angstrom": [[9.438, 1.567, 7.598], [3.667, 6.087, 7.757], [10.252, 8.343, 5.977], [7.912, 2.169, 7.75], [0.241, 3.894, 8.879], [0.284, 6.764, 11.899], [3.616, 1.226, 14.254], [0.986, 3.529, 7.505], [6.335, 0.138, 7.512], [6.903, 5.623, 11.57], [4.644, 9.345, 13.6], [3.45, 8.221, 9.28], [4.907, 9.695, 5.62], [0.956, 1.949, 11.255], [9.073, 8.654, 8.476], [9.935, 6.312, 15.413], [8.27, 5.008, 12.191], [5.263, 10.507, 11.237], [0.765, 5.514, 10.969], [3.133, 7.692, 14.903], [1.243, 7.088, 13.121], [6.49, 7.021, 10.905], [9.144, 2.222, 15.528], [9.259, 6.362, 12.482], [10.128, 4.919, 9.955], [6.342, 1.71, 7.867], [2.511, 9.424, 8.69], [1.383, 8.343, 6.18], [0.822, 0.618, 13.596], [2.467, 2.821, 7.628], [5.47, 8.047, 7.56], [5.261, 2.635, 7.051], [4.884, 3.508, 13.907], [9.355, 0.16, 6.817], [1.267, 4.969, 6.831], [10.402, 2.577, 6.742], [9.43, 6.233, 9.217], [3.481, 10.419, 6.032], [10.253, 1.352, 8.991], [1.86, 10.355, 9.796], [5.423, 6.628, 9.759], [2.72, 5.62, 6.51], [3.7, 2.598, 13.345], [6.636, 2.18, 11.969], [5.792, 1.877, 9.453], [2.042, 2.692, 16.479], [1.478, 3.461, 15.148], [7.583, 8.795, 6.232], [6.082, 9.27, 6.697], [5.395, 1.636, 11.027], [5.773, 9.59, 12.487], [9.222, 7.728, 9.754], [2.229, 6.995, 5.747], [10.134, 10.461, 11.245], [9.071, 9.065, 6.888], [2.196, 9.582, 5.462], [-0.095, 3.018, 14.914], [1.453, 8.596, 7.786], [3.56, 4.339, 5.844], [7.76, 7.849, 10.388], [3.37, 10.364, 7.672], [10.431, 7.959, 10.826], [4.518, 7.212, 8.569], [3.714, 2.834, 6.531], [9.108, 1.835, 12.653], [9.027, 4.225, 10.97], [0.023, 1.134, 12.372], [7.607, 1.434, 13.021], [2.233, 3.243, 13.702], [0.587, 0.758, 10.194], [4.05, 2.265, 11.738], [3.457, 1.497, 5.601], [-0.037, 10.363, 22.19], [3.467, 2.589, 22.398], [8.922, 8.731, 16.94], [3.337, 1.401, 18.39], [5.203, 1.236, 20.156], [6.966, 1.117, 23.778], [5.193, 3.937, 20.536], [6.962, 10.362, 22.191], [8.648, 6.455, 20.419], [3.394, 3.871, 18.666], [1.702, 3.889, 20.524], [5.214, 7.524, 24.209], [6.937, 5.348, 20.111], [3.465, 1.115, 23.777], [8.702, 2.755, 18.78], [6.963, 10.642, 20.082], [1.769, 7.884, 18.935], [1.714, 8.954, 22.674], [8.714, 3.707, 22.694], [8.712, 5.081, 24.163], [1.715, 2.267, 24.214], [8.599, 7.897, 18.881], [5.214, 8.954, 22.674], [0.006, 10.706, 20.086], [3.663, 1.167, 16.349], [5.245, 2.736, 18.774], [5.13, 7.883, 18.955], [3.458, 5.313, 20.121], [3.463, 10.581, 20.08], [6.963, 6.373, 23.788], [3.463, 6.374, 23.788], [5.229, 9.244, 20.572], [8.713, 7.522, 24.209], [5.212, 10.328, 24.141], [6.853, 9.295, 18.579], [1.712, 5.081, 24.163], [5.215, 3.705, 22.695], [0.02, 1.649, 18.517], [5.197, 6.443, 20.395], [1.683, 9.255, 20.572], [-0.036, 6.373, 23.787], [4.932, 10.177, 16.175], [3.462, 5.113, 22.209], [-0.035, 1.117, 23.777], [7.052, 1.422, 18.406], [5.12, 7.695, 16.974], [0.375, 9.554, 18.462], [-0.037, 5.115, 22.208], [5.214, 5.082, 24.162], [6.964, 5.115, 22.208], [1.701, 6.43, 20.409], [-0.036, 2.592, 22.398], [8.717, 10.326, 24.142], [1.713, 7.523, 24.207], [1.748, 1.348, 20.252], [3.464, 7.837, 22.392], [-0.037, 7.836, 22.39], [8.714, 8.952, 22.674], [6.0, 6.262, 14.893], [8.734, 3.949, 20.466], [1.716, 3.706, 22.694], [8.715, 2.266, 24.216], [6.964, 7.836, 22.391], [6.966, 2.591, 22.4], [3.418, 6.688, 18.649], [8.727, 1.255, 20.24], [-0.078, 5.425, 20.118], [5.217, 2.266, 24.216], [1.715, 10.328, 24.142], [-0.114, 6.949, 18.764], [8.774, 9.237, 20.423], [3.459, 10.362, 22.189], [1.196, 6.853, 15.194], [8.476, 3.075, 16.704], [7.942, 4.57, 13.69], [1.324, 7.844, 16.86], [1.923, 10.438, 16.118], [6.328, 3.984, 15.305], [0.183, 9.626, 16.477], [0.151, 4.072, 18.579], [7.125, 10.28, 16.575], [0.304, 8.75, 14.797], [6.967, 6.763, 18.61], [2.402, 9.729, 13.992], [3.455, 9.184, 18.703], [7.668, 1.926, 14.626], [5.069, 7.939, 15.205], [9.457, 0.675, 15.996], [5.12, 2.579, 16.704], [6.887, 3.978, 18.605], [8.157, 6.997, 14.514], [7.148, 10.371, 12.988], [5.996, 8.034, 12.058], [6.887, 8.703, 14.994], [1.732, 5.053, 15.41], [1.68, 2.789, 18.854]]}, "run_times": ["melt and quench of 2 cells with the learned potential PET-MAD, 64 runs (168 atoms): 2,312 to 5,656 s each on 4 vCPUs (AMD EPYC, Intel Xeon).", "r²SCAN relaxation in VASP, 128 runs (168 atoms): 1,260 to 5,704 s each on 16 vCPUs (AMD EPYC, Intel Xeon).", "HSE06 single point in VASP, 4 runs (168 atoms): 2,047 to 4,325 s each on 16 vCPUs (AMD EPYC)."]}